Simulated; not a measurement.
{"formula": "Zr3Ru4Sb", "space_group": "R-3m", "property": "magnetic moments under pressure", "method": {"name": "r²SCAN, from cells of slightly less and more volume with the shape and atoms relaxed, at 0 K", "program": "dft", "known_error": "In our tests of r²SCAN on three strongly magnetic metals, the net moment's fall with pressure was within 12% of the measured one in two of them, but three times too small in YFe₂, and in 29 crystals whose d ln m/d ln V was 1 or more, another meta-GGA found no magnetic order in half, and typically differed by a factor of two in the rest."}, "notes": ["The values leave out spin–orbit coupling.", "The remaining notes are on the crystal's structure and ground state.", "The magnetic orders were compared without spin–orbit coupling, which is strong on Ru, and can change which is lowest."], "caution": "Some of these results are doubtful; see the notes after them.", "values": {"log_moment_slope_with_log_volume": 4.21, "hydrostatic_bulk_modulus_GPa": 188}, "structure": {"cell": {"a": 4.574, "c": 22.631}, "sites": [["Zr", "3a", 0, 0, 0], ["Zr", "6c", 0, 0, 0.2479], ["Ru", "6c", 0, 0, 0.123], ["Ru", "6c", 0, 0, 0.3744], ["Sb", "3b", 0, 0, 0.5]], "relaxed_in": "r²SCAN", "starting_structure": "a guess, made by putting other elements into another crystal's structure, and relaxing or resizing it with learned potentials"}, "ground_state": {"method": "r²SCAN", "program": "dft", "energy_above_hull_meV_per_atom": 57, "magnetic_order": "ferromagnetic"}, "notes_on_the_results": {"notes": ["With 2% less and more volume (steps of 0.02 in ln V), and the shape and atoms relaxed, in the same magnetic order, the pressure changes by +3.89 and −3.64 GPa, which is a bulk modulus of 188 GPa. Each 1% of volume changes a by 0.32% and c by 0.35%.", "The integral of the spin density's size, which is 0.19 μB per atom, changes by −9.84% when squeezed and by +7.01% when stretched, so d ln m/d ln V is 4.21. The net moment changes by −0.068 and +0.037 μB per formula unit.", "Its elastic constants didn't settle whether the structure is mechanically stable, and these results are for it with its symmetry kept.", "The remaining notes are on the crystal's structure and ground state.", "DFT often gives a metal weak moments that the real one lacks, so this one's may not be real."]}, "run_times": {"this_property": ["r²SCAN relaxation in a fixed cell, 5 runs (8 atoms, 864 k-points, spin-polarised): from 20 s (2 steps) to 38 s (5 steps) on 16 vCPUs (AMD EPYC), summing to 2.6 min."]}}